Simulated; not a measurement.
{"material": "amorphous SiO₂/largely crystalline HfO₂ with an oxide layer of Th, at 10.9×10¹⁴ cations/cm²", "family": "thinner and thicker dipole layers between amorphous silica and largely crystalline hafnia", "design": {"dopant": "Th", "codopant": null, "share": 50, "cations": 12}, "added_cations_1e14_per_cm2": {"Th": 10.88}, "method": "Learned potentials made this structure. NEP89 quenched the two films, and PET-MAD relaxed them, and then, with every mass set to 25 u, melted the middle of the stack at 5000 K, held it at 3200 K for 4.5 ps, cooled it to 1400 K in 9 ps and then to 100 K, and relaxed it. r²SCAN at 500 eV (PAW, Γ point, dipole correction) then relaxed it for up to 12 steps, towards 0.12 eV/Å. Atoms tagged 0 stayed where the potentials put them, and those tagged 2 moved as one body. The undoped stacks' and crystalline oxides' values were calculated beforehand in the DFT code, with the same PAW files. A threshold shift is the vacuum step of a blank, which is the same stack with a layer of HfO₂, less this stack's. The blank's layer has as many cations as this one. What HSE06 adds to the blank is taken from a blank with eight. No cell was tested for whether bonds still join the silica to the hafnia.", "check_against_measurements": "At this dose the method failed its check. With La, Al and Y, mean shifts from the blank were 0.37 V off, where predicting no shift gives 0.29, though the three came out in the measured order. From the stack with no layer, which wasn't the check's zero, they were 0.20 V off. The measured values were interpolated or scaled from other doses, and the other elements and quantities are unchecked at this one. No measured shift was compared for Th.", "limits": "There is no silicon channel, gate metal or fixed charge, and the layer was put at the interface by hand. The potentials have no explicit long-range electrostatics. PET-MAD's energies favour large dipoles more than r²SCAN's do, so it probably exaggerates differences between layers. The slab's free faces can set its gap. The melt's height is fixed by an assumed volume for each oxide, which the added thickness mostly repeats.", "note": "This is one small glass. Its step scatters from glass to glass by 0.6 to 1.2 V, depending on the layer, so only the mean of many is a prediction. A state's shares are as the DFT code divides it among the atoms, and another division would give other shares.", "zero_of_the_shifts": "The blank only adds HfO₂ to HfO₂, which should shift nothing, yet its vacuum step lies 0.41 ± 0.05 V from that of the stack with no layer, for an unknown cause. So the zero of these shifts is unsure by about that much, and those from the blank were mostly more negative than the measured ones.", "threshold_shift_of_all_cells_V": {"mean": -0.515, "standard_error": 0.069, "cells": 127, "mean_from_the_stack_with_no_layer": -0.105}, "r2SCAN": {"vacuum_step_hafnia_less_silica_eV": -0.401, "slab_gap_eV": 4.298, "highest_filled_state_shares": {"O": 0.92, "Si": 0.0, "Hf": 0.02, "Th": 0.06}, "lowest_empty_state_shares": {"O": 0.63, "Si": 0.09, "Hf": 0.03, "Th": 0.24}, "threshold_shift_V": -1.347, "largest_force_left_eV_per_angstrom": 0.12, "dopants": {"Th": {"effective_coordination_number": 6.16, "oxygen_bond_angstrom": 2.354, "share_of_its_oxygens_on_Si": 0.19, "share_of_its_oxygens_on_Hf": 0.62}}, "Si_O_Si_bridges": 45, "oxygens_on_one_Si": 6, "O_O_bonds": 0}, "structure_from_the_learned_potentials": {"cell_angstrom": [10.5, 10.5, 31.0], "elements": "O Si O O O Si Si Si Si O O Si O O O O Si O O O O O O Si O Si O O O O O Si O O O O Si O O Si O O Si O Si Si O O O Si Si Si Si O Si Si O Si O O O Si Si O O O O O O O O O O Hf O O O Hf Hf Hf O O O Hf O O O O Hf Hf Hf Hf O Hf Hf O O O O O Hf Hf O O O Hf Hf Hf O O O O O O O Hf O O O O O O O Hf O O Hf Hf Hf O O Hf O O O O Hf O O O O O O Hf O Th O O Th O Th O O O Th O O Th O O O O Th O Th O O O O O Th Th O O Th O O O Th Th", "tags": "100111011111110000011000110101110111101010111000010100011101000001110001222211122121211111112122112221212221222211121112211212122111221122112212111111111111111111111111111111111111", "positions_angstrom": [[5.337, 6.964, 11.81], [4.524, 10.298, 5.697], [1.972, 4.996, 6.243], [3.417, 0.202, 9.559], [1.818, 4.949, 10.48], [4.461, 2.883, 12.176], [3.104, 3.962, 6.813], [3.946, 6.63, 12.709], [5.371, 7.137, 10.134], [1.238, 8.525, 10.006], [3.04, 5.25, 12.71], [1.772, 8.653, 11.535], [5.556, 9.486, 13.409], [7.461, 4.287, 10.696], [4.598, 0.019, 7.335], [3.506, 0.895, 5.034], [0.924, 6.164, 6.708], [7.426, 4.479, 6.09], [9.435, 8.549, 8.407], [6.501, 6.986, 16.875], [10.049, 1.727, 11.252], [1.912, 10.171, 6.639], [0.801, 6.593, 8.277], [9.848, 1.529, 6.041], [2.825, 7.589, 12.055], [7.462, 3.31, 11.99], [3.828, 8.836, 5.473], [8.682, 0.129, 9.708], [4.62, 3.964, 6.146], [3.725, 2.81, 13.632], [4.045, 6.261, 9.854], [0.044, 7.672, 9.236], [3.237, 8.404, 7.992], [5.927, 3.467, 12.631], [0.407, 8.464, 12.426], [3.51, 3.974, 16.331], [3.164, 0.713, 11.049], [7.57, 10.186, 7.29], [8.512, 3.738, 13.101], [2.565, 8.672, 6.517], [2.502, 10.021, 11.906], [9.697, 3.078, 6.448], [0.807, 1.993, 12.203], [9.704, 7.027, 10.491], [9.902, 7.174, 12.089], [2.15, 1.126, 5.917], [9.974, 0.565, 7.354], [9.91, 5.659, 6.324], [6.497, 2.114, 6.677], [3.333, 4.816, 9.851], [7.138, 0.727, 6.107], [8.737, 0.75, 11.234], [8.919, 4.444, 6.796], [8.658, 4.427, 8.415], [4.135, 9.626, 8.62], [7.264, 4.877, 9.228], [5.166, 8.678, 9.567], [1.568, 4.922, 12.084], [6.092, 4.233, 8.292], [4.517, 1.302, 11.717], [2.488, 2.455, 6.813], [8.942, 10.105, 8.173], [6.124, 3.7, 6.749], [1.508, 7.546, 6.034], [8.492, 1.073, 5.262], [6.713, 6.432, 9.5], [8.83, 10.237, 12.479], [0.36, 5.92, 12.568], [3.309, 4.565, 8.278], [6.03, 0.002, 5.161], [0.724, 1.404, 5.184], [4.096, 3.72, 10.802], [3.584, 2.838, 24.148], [5.334, 3.954, 24.429], [0.088, 5.365, 23.948], [5.328, 5.325, 25.898], [8.719, 6.729, 21.589], [7.162, 0.27, 21.741], [6.943, 5.492, 21.719], [7.087, 1.372, 25.539], [7.085, 0.115, 23.957], [8.853, 9.465, 22.206], [1.833, 0.075, 25.911], [4.939, 0.341, 14.688], [7.082, 8.089, 24.14], [5.419, 9.534, 22.244], [8.866, 1.531, 22.185], [3.503, 9.412, 20.318], [1.855, 8.215, 20.788], [5.236, 8.136, 20.605], [0.059, 5.634, 21.791], [8.871, 2.909, 20.697], [3.573, 5.365, 23.948], [0.14, 0.323, 18.188], [8.838, 3.953, 24.432], [8.831, 5.328, 25.899], [1.776, 9.549, 22.352], [2.575, 7.21, 17.146], [8.84, 0.076, 25.909], [5.335, 0.076, 25.912], [5.332, 9.206, 24.439], [3.627, 5.451, 21.806], [3.582, 0.114, 23.955], [1.438, 9.337, 18.161], [0.087, 2.838, 24.15], [3.578, 6.616, 25.533], [1.835, 3.956, 24.436], [0.076, 0.424, 21.882], [0.086, 0.116, 23.951], [0.081, 8.09, 24.143], [5.338, 2.518, 25.959], [1.827, 7.769, 25.963], [8.78, 4.256, 22.315], [7.05, 5.453, 14.774], [5.614, 1.612, 21.561], [3.586, 1.369, 25.539], [7.549, 1.482, 20.005], [4.969, 8.377, 18.54], [1.78, 6.805, 22.177], [1.837, 2.518, 25.966], [5.333, 7.766, 25.961], [0.224, 9.561, 20.397], [3.888, 4.275, 20.006], [7.08, 6.619, 25.528], [6.319, 6.441, 19.864], [7.077, 5.364, 23.944], [7.393, 5.717, 18.133], [8.833, 9.206, 24.435], [0.087, 1.367, 25.539], [10.31, 1.646, 19.841], [3.197, 0.596, 15.667], [9.038, 8.345, 20.341], [7.089, 2.839, 24.145], [8.828, 7.768, 25.96], [9.022, 5.229, 17.054], [1.88, 4.308, 22.109], [1.831, 9.206, 24.436], [3.58, 8.089, 24.149], [7.411, 4.197, 20.024], [1.604, 1.691, 21.714], [1.831, 5.326, 25.91], [8.836, 2.519, 25.966], [10.342, 4.31, 20.278], [0.081, 6.62, 25.533], [7.953, 9.249, 15.438], [9.302, 5.259, 14.675], [1.007, 3.542, 12.681], [5.267, 9.431, 16.032], [1.783, 3.157, 19.74], [3.551, 1.515, 19.546], [5.391, 3.965, 15.167], [8.605, 7.344, 18.615], [0.311, 7.042, 20.069], [3.441, 6.869, 20.23], [7.006, 9.222, 17.658], [5.939, 4.29, 17.614], [6.031, 1.872, 15.208], [6.483, 7.792, 14.391], [1.566, 1.844, 17.761], [4.493, 6.635, 14.209], [7.055, 9.171, 20.29], [10.265, 7.437, 15.493], [9.884, 9.675, 14.461], [10.387, 0.49, 16.176], [3.614, 0.685, 21.771], [8.946, 9.868, 18.531], [0.551, 4.214, 15.494], [5.627, 0.652, 18.111], [7.497, 1.783, 11.441], [5.302, 6.78, 22.119], [3.596, 10.101, 17.861], [5.638, 2.556, 19.379], [0.807, 1.156, 13.58], [2.059, 1.868, 11.144], [3.902, 5.841, 18.061], [1.764, 5.027, 18.377], [8.67, 7.236, 13.094], [5.34, 4.26, 22.272], [1.813, 2.468, 15.533], [0.411, 6.713, 17.557]]}, "structure_after_r2SCAN": {"cell_angstrom": [10.5, 10.5, 31.0], "elements": "O Si O O O Si Si Si Si O O Si O O O O Si O O O O O O Si O Si O O O O O Si O O O O Si O O Si O O Si O Si Si O O O Si Si Si Si O Si Si O Si O O O Si Si O O O O O O O O O O Hf O O O Hf Hf Hf O O O Hf O O O O Hf Hf Hf Hf O Hf Hf O O O O O Hf Hf O O O Hf Hf Hf O O O O O O O Hf O O O O O O O Hf O O Hf Hf Hf O O Hf O O O O Hf O O O O O O Hf O Th O O Th O Th O O O Th O O Th O O O O Th O Th O O O O O Th Th O O Th O O O Th Th", "tags": "100111011111110000011000110101110111101010111000010100011101000001110001222211122121211111112122112221212221222211121112211212122111221122112212111111111111111111111111111111111111", "positions_angstrom": [[5.338, 7.01, 11.745], [4.524, 10.298, 5.697], [1.972, 4.996, 6.243], [3.374, 0.226, 9.479], [1.821, 5.152, 10.439], [4.477, 3.0, 12.033], [3.104, 3.962, 6.813], [3.946, 6.778, 12.663], [5.399, 7.197, 10.082], [1.258, 8.619, 9.923], [3.055, 5.383, 12.689], [1.79, 8.788, 11.453], [5.474, 9.672, 13.115], [7.526, 4.44, 10.691], [4.598, 0.019, 7.335], [3.506, 0.895, 5.034], [0.924, 6.164, 6.708], [7.426, 4.479, 6.09], [9.435, 8.549, 8.407], [6.404, 7.506, 16.634], [9.992, 1.937, 11.053], [1.912, 10.171, 6.639], [0.801, 6.593, 8.277], [9.848, 1.529, 6.041], [2.842, 7.708, 11.946], [7.468, 3.427, 11.952], [3.828, 8.836, 5.473], [8.652, 0.191, 9.655], [4.62, 3.964, 6.146], [3.716, 2.847, 13.449], [4.061, 6.373, 9.738], [0.076, 7.707, 9.216], [3.237, 8.404, 7.992], [5.911, 3.622, 12.498], [0.424, 8.624, 12.33], [3.502, 4.054, 16.027], [3.145, 0.829, 10.932], [7.57, 10.186, 7.29], [8.491, 3.796, 13.103], [2.565, 8.672, 6.517], [2.507, 10.16, 11.838], [9.697, 3.078, 6.448], [0.778, 2.153, 11.977], [9.752, 7.074, 10.469], [9.933, 7.326, 12.052], [2.15, 1.126, 5.917], [9.974, 0.565, 7.354], [9.91, 5.659, 6.324], [6.497, 2.114, 6.677], [3.318, 4.956, 9.804], [7.138, 0.727, 6.107], [8.712, 0.909, 11.122], [8.919, 4.444, 6.796], [8.658, 4.427, 8.415], [4.135, 9.626, 8.62], [7.269, 4.926, 9.202], [5.205, 8.745, 9.54], [1.584, 5.091, 12.039], [6.092, 4.233, 8.292], [4.524, 1.426, 11.542], [2.488, 2.455, 6.813], [8.942, 10.105, 8.173], [6.124, 3.7, 6.749], [1.508, 7.546, 6.034], [8.492, 1.073, 5.262], [6.722, 6.488, 9.413], [8.84, 10.403, 12.351], [0.395, 6.081, 12.564], [3.309, 4.565, 8.278], [6.03, 0.002, 5.161], [0.724, 1.404, 5.184], [4.078, 3.857, 10.717], [3.569, 3.6, 23.785], [5.319, 4.716, 24.066], [0.072, 6.126, 23.584], [5.312, 6.087, 25.535], [8.661, 7.442, 21.243], [7.149, 1.015, 21.383], [6.92, 6.204, 21.372], [7.072, 2.133, 25.175], [7.069, 0.876, 23.594], [8.83, 10.209, 21.865], [1.818, 0.837, 25.547], [4.843, 0.645, 14.258], [7.066, 8.85, 23.776], [5.39, 10.296, 21.907], [8.855, 2.282, 21.803], [3.493, 10.155, 19.966], [1.822, 8.992, 20.423], [5.213, 8.872, 20.328], [0.057, 6.363, 21.424], [8.886, 3.646, 20.299], [3.557, 6.127, 23.584], [0.133, 0.871, 18.003], [8.822, 4.715, 24.069], [8.815, 6.09, 25.536], [1.765, 10.322, 21.988], [2.76, 8.079, 16.844], [8.824, 0.837, 25.546], [5.319, 0.838, 25.549], [5.316, 9.968, 24.076], [3.6, 6.171, 21.435], [3.566, 0.876, 23.592], [1.341, 9.749, 18.053], [0.071, 3.6, 23.786], [3.562, 7.378, 25.17], [1.819, 4.717, 24.072], [0.061, 1.194, 21.566], [0.07, 0.878, 23.588], [0.065, 8.852, 23.779], [5.323, 3.28, 25.595], [1.811, 8.53, 25.599], [8.773, 4.976, 21.936], [7.03, 5.738, 14.625], [5.621, 2.339, 21.193], [3.57, 2.131, 25.175], [7.56, 2.187, 19.62], [4.992, 8.973, 18.253], [1.755, 7.566, 21.81], [1.822, 3.28, 25.603], [5.317, 8.528, 25.597], [0.16, 10.353, 20.077], [3.886, 5.047, 19.61], [7.064, 7.38, 25.165], [6.239, 7.092, 19.538], [7.062, 6.126, 23.58], [7.45, 6.325, 17.896], [8.817, 9.968, 24.072], [0.071, 2.129, 25.176], [10.277, 2.43, 19.352], [3.082, 0.762, 15.261], [8.987, 9.07, 20.02], [7.073, 3.601, 23.782], [8.812, 8.53, 25.596], [9.096, 5.82, 16.873], [1.874, 5.054, 21.748], [1.815, 9.968, 24.073], [3.564, 8.851, 23.785], [7.428, 4.913, 19.623], [1.56, 2.449, 21.261], [1.816, 6.088, 25.546], [8.82, 3.281, 25.602], [10.381, 5.045, 19.896], [0.065, 7.382, 25.169], [7.954, 9.572, 15.226], [9.253, 5.471, 14.584], [1.03, 3.672, 12.532], [5.239, 9.848, 15.705], [1.799, 3.858, 19.246], [3.568, 2.382, 19.354], [5.389, 4.195, 15.013], [8.537, 7.999, 18.309], [0.254, 7.79, 19.777], [3.417, 7.623, 19.901], [6.954, 9.893, 17.343], [5.945, 4.874, 17.283], [6.022, 2.07, 14.898], [6.458, 8.094, 14.264], [1.742, 2.118, 17.496], [4.463, 6.856, 14.166], [7.017, 9.866, 19.975], [10.416, 7.892, 15.252], [9.928, 9.987, 14.322], [10.412, 0.929, 15.974], [3.591, 1.442, 21.426], [8.898, 10.486, 18.255], [0.401, 4.335, 15.311], [5.488, 1.189, 17.79], [7.456, 1.921, 11.338], [5.288, 7.519, 21.804], [3.488, 10.475, 17.424], [5.629, 3.19, 18.981], [0.784, 1.29, 13.325], [2.03, 1.976, 10.931], [4.068, 6.682, 17.799], [1.884, 5.787, 17.935], [8.669, 7.399, 12.997], [5.317, 4.991, 21.917], [1.788, 2.689, 15.236], [0.494, 7.424, 17.333]]}, "run_times": ["melt and quench of 2 cells with the learned potential PET-MAD, 64 runs (180 atoms): 2,198 to 5,347 s each on 4 vCPUs (AMD EPYC, Intel Xeon).", "r²SCAN relaxation, 127 runs (180 atoms): 214 to 1,680 s each on 16 vCPUs (AMD EPYC, Intel Xeon).", "HSE06 single point, 4 runs (180 atoms): 546 to 1,137 s each on 16 vCPUs (AMD EPYC, Intel Xeon)."]}